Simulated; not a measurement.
{"formula": "Sr2GdSbO6", "space_group": "P2_1/c", "property": "lattice thermal conductivity", "of": {"temperature_K": 300}, "method": {"name": "the phonons' Boltzmann equation with three-phonon, four-phonon and isotope scattering but none by spins, and wave-like tunnelling between branches, on forces from r²SCAN", "program": "The DFT code, phono3py 4.13 and FourPhonon 1.3, with our own scripts for the force constants", "known_error": "In our test of r²SCAN near 300 K on 44 crystals that are bonded in three dimensions, it lay typically 13% above single crystals' measured values and 50% above polycrystals', and one in ten was off by a factor of 2. None of those was a metal or a magnet, or held hydrogen."}, "notes": ["The crystal is taken as perfectly ordered, and any mixing of its elements on one kind of site, as in a solid solution, would usually lower the conductivity, and greatly if their masses differ widely.", "The conductivity is a mean over directions, for the perfect lattice as it is at 0 K, whether or not that survives to this temperature.", "The force constants were fitted to the forces in 70 randomly displaced supercells, with Born charges found by perturbation theory with PBEsol, on the crystal as relaxed in that.", "The forces are those of the antiferromagnetic state that was calculated, at 0 K. Heat that the spins carry is left out, and so is their scattering of phonons. That scattering would lower the lattice's part, above all where the spins are disordered. In our test at 300 K, MnF₂, MnO and MnTe, and NiO and Fe₂O₃ with a U, came out at 0.7 to 1.4 times their measured conductivities, but Cr₂O₃ at 3.4 times.", "The strongest bonds set the cubic forces' share, which says little of a loosely held atom.", "The carriers' medians are weighted by the heat that each mode carries, and that of the free path needn't be the product of the other two. These medians follow whichever modes still carry the heat, so more scattering can raise them.", "Branches are counted from the lowest at each wavevector.", "The phonons' mesh has 315 wavevectors, and a listed mode's share of the heat is that of all its equivalent wavevectors together. The modes nearest Γ also stand for the longer waves that the mesh misses, so their shares, and those of the lowest frequencies, depend on the mesh.", "Tunnelling between branches is in the conductivity, and is left out of the shares of the heat and of the medians.", "The heat capacity and the diffusivity too are the vibrations' alone.", "Wavevectors q are in the reciprocal axes of the conventional cell.", "The values leave out spin–orbit coupling.", "The remaining notes are on the crystal's structure and ground state.", "The gap in r²SCAN is typically 20 to 30% too narrow, by our tests.", "r²SCAN can choose the wrong magnetic order, or give one to a crystal that really has none."], "caution": "The crystal's structure or ground state is in some doubt; see the notes after the results.", "values": {"conductivity_W_per_m_K": 3.1, "conductivity_by_axis_W_per_m_K": {"a": 3.0, "b": 3.1, "c": 3.0}, "principal_conductivities_W_per_m_K": [2.9, 3.1, 3.4], "isotopically_pure_conductivity_W_per_m_K": 3.1, "conductivity_in_100_nm_grains_W_per_m_K": 2.3, "conductivity_by_axis_within_one_100_nm_grain_W_per_m_K": {"a": 2.3, "b": 2.3, "c": 2.2}, "frequency_below_which_heat_is_carried_in_100_nm_grains_cm-1": {"50%": 68, "90%": 206}, "percent_of_heat_by_the_lowest_three_branches_in_100_nm_grains": 58, "lattice_thermal_diffusivity_mm2_per_s": 1.3, "isochoric_heat_capacity_MJ_per_m3_K": 2.36, "heat_carriers": {"median_free_path_nm": 29, "median_speed_km_per_s": 2.9, "median_lifetime_ps": 8.3, "percent_of_heat_capacity_that_carries_half_the_heat": 0.48}, "frequency_below_which_heat_is_carried_cm-1": {"50%": 56, "90%": 168}, "percent_of_heat_by_frequency_cm-1": {"0 to 50": 42, "50 to 100": 33, "100 to 150": 13, "150 to 200": 6, "200 to 250": 2, "250 to 300": 1, "over 300": 5}, "percent_of_heat_by_branch": {"1": 22, "2": 22, "3": 25, "4": 2, "5": 2, "6": 1, "7 to 60": 26}, "modes_that_carry_the_most_heat": [{"branch": 3, "at": "q = (1/9, 0, 0)", "equivalent_wavevectors": 2, "frequency_cm-1": 45, "speed_km_per_s": 5.5, "lifetime_ps": 23, "percent_of_heat": 4.1}, {"branch": 3, "at": "q = (0, 0, 1/5)", "equivalent_wavevectors": 2, "frequency_cm-1": 50, "speed_km_per_s": 6.0, "lifetime_ps": 17, "percent_of_heat": 3.6}, {"branch": 3, "at": "q = (1/9, 1/7, −1/5)", "equivalent_wavevectors": 4, "frequency_cm-1": 65, "speed_km_per_s": 5.5, "lifetime_ps": 10, "percent_of_heat": 3.3}, {"branch": 3, "at": "q = (0, 1/7, 1/5)", "equivalent_wavevectors": 4, "frequency_cm-1": 68, "speed_km_per_s": 5.6, "lifetime_ps": 9.2, "percent_of_heat": 3.0}, {"branch": 3, "at": "q = (0, 1/7, 0)", "equivalent_wavevectors": 2, "frequency_cm-1": 47, "speed_km_per_s": 5.5, "lifetime_ps": 14, "percent_of_heat": 3.0}, {"branch": 3, "at": "q = (1/9, 0, −1/5)", "equivalent_wavevectors": 2, "frequency_cm-1": 43, "speed_km_per_s": 5.7, "lifetime_ps": 16, "percent_of_heat": 2.8}, {"branch": 3, "at": "q = (1/9, 1/7, 0)", "equivalent_wavevectors": 4, "frequency_cm-1": 69, "speed_km_per_s": 5.6, "lifetime_ps": 8.2, "percent_of_heat": 2.7}, {"branch": 2, "at": "q = (0, 1/7, 0)", "equivalent_wavevectors": 2, "frequency_cm-1": 29, "speed_km_per_s": 3.5, "lifetime_ps": 30, "percent_of_heat": 2.6}], "heat_capacity_weighted_anharmonic_linewidth_percent_of_frequency": 2.7, "cubic_forces_at_classical_thermal_displacements_percent_of_harmonic": 14, "four_phonon_percent_of_heat_carrying_phonons_scattering": 10, "tunnelling_percent_of_conductivity": 12}, "structure": {"cell": {"a": 5.841, "b": 5.915, "c": 10.124, "beta": 124.95}, "sites": [["Sr", "4e", 0.2594, 0.0367, 0.7504], ["Gd", "2a", 0, 0, 0], ["Sb", "2d", 0.5, 0, 0.5], ["O", "4e", 0.1863, 0.0241, 0.2674], ["O", "4e", 0.27, 0.6962, 0.0414], ["O", "4e", 0.3525, 0.2275, 0.0449]], "relaxed_in": "r²SCAN", "starting_structure": "a calculated one from the Open Quantum Materials Database"}, "ground_state": {"method": "r²SCAN", "program": "dft", "energy_above_hull_meV_per_atom": 0, "magnetic_order": "antiferromagnetic", "kind_of_order_is_decided_in_this_method": false}, "notes_on_the_results": {"notes": ["The direction of the lowest principal value lies 24° from c.", "The conductivity would be 10% higher without four-phonon scattering, and unchanged in the relaxation-time approximation.", "Our own correction for the longest sound waves, which phono3py's mesh samples poorly, gives 16% of the conductivity.", "The grains' walls are taken to scatter every phonon. The conductivity in grains includes 0.38 W/(m K) of tunnelling, which was calculated again with the walls' scattering added to the modes' widths. The values by axis within one grain include tunnelling.", "Tunnelling isn't calculated again for the mean values without four-phonon scattering and with one isotope of each element, but is held at 0.38 W/(m K).", "By the fitted force constants, the lowest optical mode at Γ is 86 cm⁻¹, with 39% of its kinetic energy on Sr, 38% on Gd, 12% on O and 12% on Sb; and the lowest mode of the waves that double the cell, at q = (0, 0, 1/2), is 58 cm⁻¹, moving the atoms mostly along a, with 34% of its kinetic energy on Sr, 33% on Gd, 17% on Sb and 16% on O. A mode can be low because its atoms are heavy, so these shares needn't show which atom is held most loosely.", "A separate calculation of its harmonic spectrum, by frozen waves, found no imaginary mode at its own wavevectors.", "The remaining notes are on the crystal's structure and ground state.", "Learned potentials relaxed some other structures of this formula and put them higher, and DFT didn't calculate them, so one may still be lower.", "The magnetic order is undecided, since the lowest states are too close to rank with confidence.", "The gap depends on the order: in r²SCAN and on the same k-points, another state, with a net moment of 7.0 μB per formula unit, has a gap that is 0.17 eV narrower."]}, "run_times": {"this_property": ["Drawing of randomly displaced supercells: 2 s on 4 vCPUs (AMD EPYC).", "r²SCAN single point, 74 runs (spin-polarised): from 11 s (60 atoms, 4 k-points) to 70 s (100 atoms, 2×2×2 k-mesh) on 16 vCPUs (AMD EPYC), summing to 34 min.", "PBEsol single point (20 atoms, 36 k-points, spin-polarised): 19 s on 4 vCPUs (AMD EPYC).", "PBEsol single point (20 atoms, 150 k-points, spin-polarised): 22 s on 16 vCPUs (AMD EPYC).", "PBEsol relaxation (20 atoms, 36 k-points, spin-polarised, 5 steps): 13 s on 16 vCPUs (AMD EPYC).", "PBEsol single point with band energies, 2 runs (20 atoms, 150 k-points, spin-polarised): 27 s (bands at 60 k-points) and 31 s (bands at 147 k-points) on 16 vCPUs (AMD EPYC).", "PBEsol DFPT permittivity and Born charges with their ground state (20 atoms, 36 k-points, further k-points of its own for the field's response, spin-polarised): 59 s on 16 vCPUs (AMD EPYC).", "phono3py and FourPhonon, phonon Boltzmann transport with three-phonon scattering and randomly sampled four-phonon processes, after a fit of force constants to given forces (20 atoms, 315 three-phonon q-points): 5.2 min on 16 vCPUs (AMD EPYC).", "Together these used 11 vCPU-hours."]}}